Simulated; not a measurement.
{"formula": "CuSnSeF", "space_group": "P4/nmm", "property": "Seebeck coefficient against doping and temperature", "of": {"carriers": "holes"}, "method": {"name": "Boltzmann equation at a constant relaxation time, on HSE06's bands with spin–orbit coupling, as our own script fitted them to its levels and r²SCAN's", "program": "The DFT code and BoltzTraP2 26.3.1", "known_error": "In our tests on 16 doped crystals with gaps under 1 eV in r²SCAN, it missed 66 measured coefficients by 20 μV/K in the median, and nine in ten by under 70. Our checks add no k-points between the lines that a note describes, so a value can occasionally be off by several times what they show, above all where many bands cross near an edge, as in a supercell."}, "notes": ["Each mass is that of one parabolic band with as many holes and the same conductivity or Seebeck coefficient.", "While one sign of carrier conducts, the coefficient depends on how the relaxation time changes with energy, and not on its length. The second set of values has scattering in proportion to the density of states, which in doped crystals missed measurements by more, nearly always falling short, and sometimes had the wrong sign.", "The highest power factor is sought among the dopings of 10¹⁷ to 10²¹ per cm³ that give the coefficient the carriers' own sign, and leave the Fermi level within 0.5 eV of the gap.", "Doping only moves the Fermi level in the static crystal's bands, which is crude at 10²¹ per cm³. Phonon drag and polarons are left out, and whether the crystal can be so doped or so heated isn't calculated.", "The remaining notes are on the crystal's structure and ground state.", "r²SCAN puts Cu's and Ag's filled d levels too high, so such a compound's gap is typically 0.6 to 1.1 eV too narrow, and can close."], "caution": "Some of these results are doubtful; see the notes after them.", "structure": {"origin_choice": 2, "cell": {"a": 3.959, "c": 9.03}, "sites": [["Cu", "2a", 0.75, 0.25, 0], ["Sn", "2c", 0.25, 0.25, 0.3337], ["Se", "2c", 0.25, 0.25, 0.8288], ["F", "2b", 0.75, 0.25, 0.5]], "relaxed_in": "r²SCAN", "starting_structure": "a calculated one from the Open Quantum Materials Database"}, "values": {"net_doping_per_cm3": [1e+18, 1e+19, 1e+20, 1e+21], "seebeck_coefficient_microvolt_per_K": {"300 K": [612, 414, 222, 68], "600 K": [695, 496, 300, 119], "900 K": [705, 538, 341, 149]}, "seebeck_coefficient_with_scattering_by_density_of_states_microvolt_per_K": {"300 K": [566, 368, 179, 56], "600 K": [659, 461, 267, 106], "900 K": [616, 512, 317, 136]}, "seebeck_coefficient_by_axis_microvolt_per_K": {"a": {"300 K": [614, 416, 223, 69], "600 K": [697, 499, 302, 120], "900 K": [715, 540, 342, 150]}, "c": {"300 K": [579, 381, 184, 18], "600 K": [638, 440, 241, 57], "900 K": [391, 472, 278, 88]}}, "conductivity_over_relaxation_time_1e18_per_ohm_m_s": {"300 K": [0.049, 0.49, 4.8, 43], "600 K": [0.046, 0.46, 4.5, 43], "900 K": [0.045, 0.43, 4.3, 41]}, "conductivity_over_relaxation_time_by_axis_1e18_per_ohm_m_s": {"a": {"300 K": [0.069, 0.69, 6.9, 63], "600 K": [0.066, 0.66, 6.6, 63], "900 K": [0.065, 0.63, 6.3, 61]}, "c": {"300 K": [0.0074, 0.073, 0.69, 3.0], "600 K": [0.0048, 0.048, 0.45, 2.6], "900 K": [0.0042, 0.034, 0.33, 2.2]}}, "undoped_seebeck_coefficient_microvolt_per_K": {"600 K": -337, "900 K": -222}, "undoped_seebeck_coefficient_with_scattering_by_density_of_states_microvolt_per_K": {"600 K": -853, "900 K": -538}, "undoped_seebeck_coefficient_by_axis_microvolt_per_K": {"a": {"600 K": -142, "900 K": -84}, "c": {"600 K": -1039, "900 K": -762}}, "undoped_conductivity_over_relaxation_time_1e18_per_ohm_m_s": {"600 K": 0.00013, "900 K": 0.012}, "undoped_conductivity_over_relaxation_time_by_axis_1e18_per_ohm_m_s": {"a": {"600 K": 0.00015, "900 K": 0.015}, "c": {"600 K": 8.4e-05, "900 K": 0.0074}}, "undoped_carriers_of_each_sign_per_cm3": {"600 K": 960000000000000.0, "900 K": 9.8e+16}, "fermi_level_below_the_valence_band_top_eV": {"300 K": [-0.12, -0.06, 0.01, 0.13], "600 K": [-0.29, -0.17, -0.05, 0.12], "900 K": [-0.49, -0.31, -0.12, 0.1]}, "conductivity_mass_in_electron_masses": {"300 K": [0.58, 0.58, 0.58, 0.65], "600 K": [0.62, 0.62, 0.62, 0.66], "900 K": [0.65, 0.65, 0.65, 0.68]}, "seebeck_mass_in_electron_masses": {"300 K": [2.5, 2.5, 2.5, 2.3], "600 K": [2.4, 2.4, 2.4, 2.2], "900 K": [2.2, 2.2, 2.2, 2.0]}, "highest_power_factor_over_relaxation_time_1e10_W_per_m_K2_s": {"300 K": 28, "600 K": 64, "900 K": 93}, "doping_at_that_power_factor_per_cm3": {"300 K": 3e+20, "600 K": 6e+20, "900 K": 8e+20}, "seebeck_coefficient_at_that_power_factor_microvolt_per_K": {"300 K": 146, "600 K": 155, "900 K": 168}, "gap_of_these_bands_eV": 1.23}, "ground_state": {"method": "r²SCAN", "program": "dft", "energy_above_hull_meV_per_atom": 111, "magnetic_order": "none"}, "notes_on_the_results": {"notes": ["The bands are r²SCAN's, corrected by a fit to HSE06's own levels at 40 k-points. Near the edges the fit misses a point that is left out of it by about 6 meV, on average.", "The bands have a gap of 1.23 eV, against a gap of 0.76 eV in r²SCAN with spin–orbit coupling.", "Within 0.3 eV of their top, the valence bands have maxima at a point near k = (0.17, 0.16, 0.5) (4 valleys). Here k is in the reciprocal axes of the conventional cell. Valleys with a barrier of under 15 meV between them count as one. Where two bands cross, the interpolation can make the crossing look like a valley.", "The sums count the calculated bands' states within 1.2 eV of the band edges, with BoltzTraP2's limit on the Fermi function's argument (fd._FD_XMAX) set to 60. For the second set, our script finds the mean squared velocity at each energy in bins of 0.005 meV, on up to eight randomly shifted k-meshes.", "BoltzTraP2 interpolated the bands from 1,519 k-points that symmetry leaves distinct, and misses further points near the edges by about 1 meV. The crystal's lattice planes lie up to 9.0 Å apart, so each k-point near a band edge was put on a line of 16 across the zone, at right angles to those planes. As a check, the sums were repeated with lines of half as many, and with a Fourier series that is smoother from one line to the next, each time with other random shifts. That changes the given tables of Seebeck coefficients and conductivities by 3% or less, with a coefficient's size taken as at least 86 μV/K and at most 500.", "The undoped crystal's own electrons and holes change the coefficient by 10 μV/K or more up to 10¹⁸ per cm³ at 900 K, and the second set's often at heavier doping and lower temperature too. Those values hang on the gap, and on giving electrons and holes the same relaxation time.", "The undoped values hang on the gap, and the coefficient above all on the assumption that electrons and holes have the same relaxation time. At 600 and 900 K they hold only for a perfect crystal, since a real one's defects can outnumber so few carriers. At 300 K so few carriers cross the gap that they aren't given.", "The values without an axis are for grains of all orientations side by side. It can conduct under 5% as well along c as it does at best, so the coefficient there is of little use, and a few carriers of the other sign can set it."]}, "run_times": {"this_property": ["r²SCAN+SOC single point with band energies, 7 runs (8 atoms, 128 k-points): from 10 s (bands at 20 k-points) to 29 s (bands at 130 k-points) on 16 vCPUs (Intel Xeon), summing to 2.1 min.", "r²SCAN+SOC single point with band energies, 2 runs (8 atoms, 128 k-points): 14 s (bands at 10 k-points) and 39 s (bands at 12 k-points) on 4 vCPUs.", "Gaussian-process model of a hybrid's correction to the bands, 3 runs: 1 s each on 4 vCPUs (AMD EPYC), summing to 3 s.", "HSE06+SOC single point with band energies, 2 runs (8 atoms, 36 k-points, light settings): 95 s (bands at 12 k-points) and 1.8 min (bands at 18 k-points) on 16 vCPUs (Intel Xeon).", "r²SCAN+SOC single point with band energies, 8 runs (8 atoms, 128 k-points): from 18 s (bands at 131 k-points) to 26 s (bands at 132 k-points) on 16 vCPUs (Intel Xeon), summing to 2.8 min.", "BoltzTraP2, band interpolation and Boltzmann transport, 3 runs (8 atoms, 6 bands): from 33 s to 51 s (both of those: 1,519 irreducible k-points) on 4 vCPUs (AMD EPYC), summing to 2.2 min.", "BoltzTraP2, band interpolation and search for valleys (8 atoms, 6 bands, 473 irreducible k-points): 18 s on 4 vCPUs (AMD EPYC).", "Together these used 2.4 vCPU-hours."]}}